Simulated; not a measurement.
{"formula": "K3La3PtO8", "space_group": "R-3m", "property": "effective masses", "method": {"name": "r²SCAN without spin–orbit coupling or phonons, as the bare bands' conductivity masses, averaged over each edge's carriers at 300 K", "program": "The DFT code and BoltzTraP2 26.3.1", "known_error": "We have no test on the edges of a gap that may lie between d levels, whose masses depend strongly on the functional."}, "notes": ["A carrier's mass is the harmonic mean over directions.", "The distance to the next band is the least at one k-point, among the states within 0.1 eV of the edge.", "Spin–orbit coupling on its heavy atoms can change the masses markedly.", "Coordinates of k are in the reciprocal axes of the conventional cell.", "The remaining notes are on the crystal's structure and ground state.", "In our tests on compounds of Rh, Ir, Pd, Pt or Au with oxygen or a halogen, the gap in r²SCAN was typically 30 to 50% narrower than HSE06's, which may itself be too wide.", "With spin–orbit coupling a gap in r²SCAN is usually too narrow, so it needn't be nearer the real one than the gap without."], "values": {"electron_mass_mₑ": 1.1, "electron_masses_by_direction_mₑ": {"in the ab plane": 1.0, "along c": 1.3}, "electron_density_of_states_mass_mₑ": 2.2, "effective_density_of_conduction_states_at_300_K_per_cm3": 8e+19, "conduction_bottom_at": "zone-boundary point k = (0, 0.5, 1)", "distance_to_the_next_conduction_band_eV": 0.6, "hole_mass_mₑ": 2.4, "hole_masses_by_direction_mₑ": {"in the ab plane": 1.9, "along c": 4.3}, "hole_density_of_states_mass_mₑ": 8.6, "effective_density_of_valence_states_at_300_K_per_cm3": 6.4e+20, "valence_top_at": "zone-boundary point k = (0, 0.5, 1)", "distance_to_the_next_valence_band_eV": 0.01}, "structure": {"cell": {"a": 7.146, "c": 18.568}, "sites": [["K", "9d", 0.5, 0, 0.5], ["La", "9e", 0.5, 0, 0], ["Pt", "3a", 0, 0, 0], ["O", "6c", 0, 0, 0.2689], ["O", "18h", 0.1459, 0.8541, 0.0588]], "relaxed_in": "r²SCAN", "starting_structure": "a calculated one from the Alexandria database"}, "ground_state": {"method": "r²SCAN", "program": "dft", "energy_above_hull_meV_per_atom": 91, "magnetic_order": "none"}, "run_times": {"this_property": ["r²SCAN single point with band energies (15 atoms, 50 k-points, bands at 32 k-points): 11 s on 4 vCPUs (Intel Xeon).", "r²SCAN single point with band energies, 4 runs (15 atoms, 50 k-points): from 19 s (bands at 263 k-points) to 64 s (bands at 320 k-points) on 16 vCPUs (Intel Xeon), summing to 2.4 min.", "BoltzTraP2, band interpolation and Boltzmann transport (15 atoms, 4 bands, 447 irreducible k-points): 4 s on 4 vCPUs (AMD EPYC).", "Together these used 39 vCPU-minutes."]}}